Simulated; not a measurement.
{"formula": "HgGaCl", "space_group": "P-1", "property": "relaxed structure and formation energy", "method": {"name": "r²SCAN+rVV10", "program": "dft", "known_error": "On crystals of molecules or chains in our tests, it missed measured formation enthalpies by 0.07 eV per atom and volumes by 3% on average. Its competing phases and elements may have used any of our builds. Put on one zero, their energies agreed within 0.13 meV per atom in nine of ten, but about one magnetic run in fifty ended in another state."}, "notes": ["The hull is built from a list of measured and predicted phases of these elements, in the same method. Most of those were relaxed by a learned potential and then loosely by DFT, which in a few left the potential's cell as it was.", "The states at the Fermi level are averaged over about 0.1 eV.", "Our list of phases has no other structure of this formula, so none was compared."], "values": {"formation_energy_eV_per_atom": -0.506, "energy_above_hull_meV_per_atom": 123, "cohesive_energy_eV_per_atom": 2.2, "band_gap_eV": 0.0, "states_at_fermi_level_per_eV_per_atom": 0.06, "unenhanced_sommerfeld_coefficient_mJ_per_K2_per_mol_of_atoms": 0.15, "density_g_per_cm3": 6.28, "volume_Å3_per_atom": 26.95, "magnetic_order": "none", "formation_energy_with_spin_orbit_eV_per_atom": -0.511, "band_gap_with_spin_orbit_eV": 0.0, "states_at_fermi_level_with_spin_orbit_per_eV_per_atom": null, "dimensions_of_bonding": 1, "is_polar": false, "nearest_neighbours_Å": {"Ga–Cl": 2.49, "Hg–Ga": 2.58}, "neighbours": {"Hg": "2 Ga at 2.58 and 2.61 Å (168° apart) and 1 Hg at 3.24 Å", "Ga": "3 Cl (1 at 2.49, 1 at 2.57 and 1 at 3.11 Å) and 2 Hg at 2.58 and 2.61 Å [1 more Cl at 3.54 Å]", "Cl": "3 Ga (1 at 2.49, 1 at 2.57 and 1 at 3.11 Å, the nearest two 92° apart)"}, "shortest_distances_of_other_pairs_Å": {"Ga–Ga": 3.65}, "lowest_mixture_of_other_formulas": [{"formula": "GaCl2", "space_group": "C2/m", "share_of_atoms": 0.5, "formation_energy_eV_per_atom": -1.258, "structure_is_by_analogy": true}, {"formula": "Hg", "share_of_atoms": 0.333}, {"formula": "Ga", "share_of_atoms": 0.167}], "energy_above_that_mixture_meV_per_atom": 123}, "structure": {"cell": {"a": 5.158, "b": 5.655, "c": 5.878, "alpha": 102.07, "beta": 104.83, "gamma": 90.66}, "sites": [["Hg", "2i", 0.0703, 0.3086, 0.2816], ["Ga", "2i", 0.4437, 0.73, 0.7567], ["Cl", "2i", 0.452, 0.1906, 0.7953]], "relaxed_in": "r²SCAN+rVV10", "before_relaxation": {"source": "a calculated one from the Alexandria database", "space_group": "P-1", "cell": {"a": 5.492, "b": 5.788, "c": 6.287, "alpha": 104.2, "beta": 107.05, "gamma": 91.02}, "sites": [["Hg", "2i", 0.0943, 0.3286, 0.2866], ["Ga", "2i", 0.4253, 0.7189, 0.7595], ["Cl", "2i", 0.441, 0.1832, 0.8057]]}}, "notes_on_the_results": {"notes": ["DFT reaches this structure both by itself and after a learned potential has taken the relaxation's first steps. No distortion of lower symmetry was looked for, except any that an order of spins or orbitals brings, so the crystal may be unstable against one.", "Its filled and empty bands overlap or come close between the points of the k-mesh that was tried first. So its energy is from a series of denser meshes, the last two of which agree within 1 meV per atom.", "The values with spin–orbit coupling rest on a further run, with no atom moved. All the others leave it out. Its states at the Fermi level have no value with spin–orbit coupling, since the further runs, on their own k-points, don't agree well enough with the ground state.", "Through its 3 Cl, Ga shares edges with 2 Ga, and corners with 2 Ga (Ga–Cl–Ga 171°). That count leaves out Hg.", "The strongest bonds, judged by their lengths, form chains, and the shortest contact between those is Ga–Cl at 3.11 Å.", "The formation energy is relative to solid Hg, α-Ga and Cl₂ molecules.", "The GaCl₂ in the mixture lies 30 meV per atom below a measured form, which is in space group Pnna (COD 2107309).", "No moments survive from a start with parallel spins.", "It has no gap, as the valence and conduction bands overlap, by at least 0.38 eV.", "With spin–orbit coupling it has no gap, as the valence and conduction bands overlap by at least 0.18 eV. Without it there is none, as they overlap by at least 0.38 eV. The two overlaps come from different k-points, so a change in them needn't all be the coupling's."]}, "run_times": {"relaxation_and_ground_state": ["The learned potential PET-MAD, first guess at the structure, which DFT may not use (6 atoms): 15 s on 4 vCPUs (Intel Xeon).", "r²SCAN+rVV10 single point, 4 runs (6 atoms): from 9 s (96 k-points, light settings) to 20 s (60 k-points, spin-polarised) on 4 vCPUs (Intel Xeon), summing to 62 s.", "r²SCAN+rVV10 single point, 2 runs (6 atoms, 288 k-points): 4 to 10 s each on 16 vCPUs.", "r²SCAN+rVV10 relaxation, 6 runs (6 atoms): from 6 s (96 k-points, 7 steps) to 32 s (245 k-points, 9 steps) on 16 vCPUs, summing to 96 s.", "r²SCAN+rVV10 single point with band energies, 2 runs (6 atoms, 150 k-points): 10 s (bands at 59 k-points) and 15 s (bands at 435 k-points) on 16 vCPUs (Intel Xeon).", "r²SCAN+rVV10 single point with band energies, 2 runs (6 atoms, 150 k-points): 15 s (bands at 21 k-points) and 19 s (bands at 30 k-points) on 4 vCPUs (Intel Xeon).", "r²SCAN+rVV10 relaxation (6 atoms, 560 k-points, 10 steps): 2.2 min on 4 vCPUs (Intel Xeon).", "r²SCAN+rVV10 relaxation (6 atoms, 1,386 k-points, 7 steps): 71 s on 16 vCPUs (Intel Xeon).", "r²SCAN+rVV10 single point (6 atoms, 1,386 k-points): 3.2 min on 4 vCPUs (Intel Xeon).", "r²SCAN+rVV10 single point with band energies, 3 runs (6 atoms, 288 k-points): from 23 s (bands at 75 k-points) to 75 s (bands at 742 k-points) on 4 vCPUs (Intel Xeon), summing to 2.1 min.", "r²SCAN+rVV10 single point with density of states (6 atoms, 120 k-points, 960-point k-mesh for the density of states): 19 s on 4 vCPUs (Intel Xeon).", "r²SCAN+rVV10+SOC single point with density of states (6 atoms, 120 k-points, 960-point k-mesh for the density of states): 41 s on 16 vCPUs (Intel Xeon).", "r²SCAN+rVV10+SOC single point with band energies (6 atoms, 120 k-points, bands at 16 k-points): 34 s on 4 vCPUs (Intel Xeon).", "Together these used 1.8 vCPU-hours."]}}